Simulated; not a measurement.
{"formula": "FeSb2F12", "space_group": "P-1", "property": "altermagnetism and spin splitting", "method": {"name": "r²SCAN+U+rVV10 (U = 2.5 eV on Fe)", "program": "dft", "known_error": "Its classing of a given order agreed with a second analysis for all 137 antiferromagnets in our tests, so it is as sure as the calculated order and structure."}, "notes": ["The values leave out spin–orbit coupling.", "The remaining notes are on the crystal's structure and ground state.", "In our tests on five chlorides and bromides, the gap in r²SCAN with a U was up to 1.5 eV too narrow. We have tested no fluoride, whose gap may be several eV too narrow.", "r²SCAN+U+rVV10 can choose the wrong magnetic order, or give one to a crystal that really has none."], "values": {"is_altermagnet": false, "largest_spin_moment_within_a_sphere_μB": 3.5}, "structure": {"cell": {"a": 4.954, "b": 5.42, "c": 8.497, "alpha": 74.9, "beta": 90.57, "gamma": 63.67}, "sites": [["Fe", "1a", 0, 0, 0], ["Sb", "2i", 0.2622, 0.5118, 0.7313], ["F", "2i", 0.0329, 0.2579, 0.4511], ["F", "2i", 0.0056, 0.728, 0.8706], ["F", "2i", 0.0637, 0.2715, 0.7947], ["F", "2i", 0.4665, 0.7392, 0.0618], ["F", "2i", 0.464, 0.7404, 0.3708], ["F", "2i", 0.4546, 0.7427, 0.7151]], "relaxed_in": "r²SCAN+U+rVV10 (U = 2.5 eV on Fe)", "starting_structure": "a guess, made by putting other elements into another crystal's structure, and relaxing or resizing it with learned potentials"}, "ground_state": {"method": "r²SCAN+U+rVV10", "program": "dft", "energy_above_hull_meV_per_atom": 0, "magnetic_order": "antiferromagnetic"}, "notes_on_the_results": {"notes": ["In the calculated order, spins are parallel out to 4.95 Å, and opposed in all of the Fe–Fe pairs at 5.42 Å and in all at 5.49 Å. The real crystal's pattern can be another.", "It isn't an altermagnet, since a translation takes one spin's atoms to the other's, which makes the two spins' bands the same at every k-point. None of the orders that were searched is one."]}}